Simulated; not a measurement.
{"material": "amorphous Ge₅Se₅₀Te₄₅", "nominal_atomic_percent": {"Ge": 5.0, "Se": 50.0, "Te": 45.0}, "how_its_cells_were_made": "A learned potential (a NEP) cooled 6 melts of about 100 atoms (starting temperature 1200 K) at 0.7 K/ps, under 0.3 GPa, and another, PET-MAD, annealed them. VASP, in r²SCAN+rVV10 without spin, then relaxed each glass's atoms and volume at 0 K. The melts were cooled under a load, which was chosen to bring six trial glasses near their measured densities. So fast a quench leaves more disorder than a real glass has, and the composition may really crystallise or unmix.", "cell": "Number 3 of 5. One cell's values scatter about the glass's.", "atoms_in_the_cell": {"Ge": 5, "Se": 50, "Te": 45}, "structure": {"method": "A learned potential's quench, last relaxed in r²SCAN+rVV10 by our DFT code.", "cubic_cell_side_angstrom": 14.836, "positions_angstrom": {"Ge": [[13.3, 3.98, 11.55], [6.67, 13.93, 10.01], [0.91, 5.12, 9.3], [10.58, 9.01, 14.42], [5.23, 11.83, 3.71]], "Se": [[9.45, 5.61, 7.99], [12.37, 8.05, 13.14], [14.78, 4.79, 7.12], [6.36, 5.99, 10.07], [11.78, 2.17, 11.65], [4.08, 4.59, 13.43], [2.98, 1.41, 1.57], [7.11, 7.6, 2.97], [3.24, 13.22, 6.41], [7.33, 13.96, 7.68], [11.28, 10.55, 1.23], [11.17, 8.33, 4.07], [4.47, 14.77, 9.76], [2.87, 4.9, 5.64], [0.36, 6.77, 3.74], [5.99, 14.04, 4.1], [14.78, 9.17, 3.48], [9.59, 8.88, 7.74], [11.09, 14.48, 1.1], [5.53, 10.1, 5.28], [0.19, 11.53, 9.81], [8.23, 0.59, 10.93], [13.29, 4.42, 13.91], [8.28, 2.72, 5.79], [6.85, 11.67, 10.72], [0.61, 3.29, 10.81], [14.82, 7.08, 10.23], [3.01, 11.94, 2.95], [6.14, 11.21, 1.51], [6.68, 3.75, 10.94], [3.27, 5.34, 9.36], [5.93, 13.88, 13.44], [12.05, 4.84, 4.45], [9.62, 5.42, 12.39], [9.52, 7.04, 0.41], [2.36, 10.46, 14.77], [3.54, 10.09, 9.09], [2.43, 1.82, 7.72], [12.51, 12.44, 3.98], [14.54, 0.84, 14.83], [3.79, 7.55, 0.21], [7.67, 3.82, 2.79], [13.6, 5.43, 2.73], [0.72, 8.56, 7.19], [10.19, 6.19, 3.99], [12.22, 13.3, 7.44], [9.13, 8.7, 11.18], [10.57, 3.4, 0.51], [9.24, 10.28, 12.91], [8.76, 11.3, 1.67]], "Te": [[12.11, 0.37, 9.47], [3.06, 13.93, 11.85], [0.81, 13.96, 10.21], [1.27, 9.6, 12.64], [6.32, 4.17, 0.74], [13.56, 10.14, 7.32], [13.77, 1.87, 2.17], [9.98, 4.11, 10.13], [14.23, 8.24, 0.01], [3.63, 6.73, 7.23], [1.88, 9.56, 5.04], [4.03, 5.36, 2.28], [3.82, 10.29, 11.51], [8.02, 1.6, 8.3], [4.68, 8.0, 3.75], [9.2, 11.47, 7.65], [0.19, 12.84, 3.55], [11.73, 8.11, 6.6], [7.34, 4.93, 6.72], [12.55, 11.31, 10.7], [7.38, 0.47, 0.27], [12.6, 13.1, 12.75], [6.98, 7.5, 0.41], [12.42, 5.95, 10.04], [4.42, 2.79, 11.67], [5.02, 3.97, 4.53], [3.93, 0.86, 5.9], [11.78, 14.53, 5.24], [9.03, 11.47, 4.28], [6.46, 10.78, 8.33], [6.67, 7.87, 11.7], [13.63, 11.81, 0.12], [1.39, 1.93, 3.6], [10.81, 1.94, 7.67], [1.53, 12.92, 14.59], [8.7, 14.17, 4.55], [0.06, 2.23, 6.83], [4.5, 13.17, 0.7], [9.69, 1.62, 2.13], [0.75, 13.26, 6.34], [1.74, 2.39, 14.43], [9.65, 14.3, 13.81], [8.67, 3.36, 13.6], [0.54, 5.66, 14.55], [3.19, 7.05, 12.64]]}}, "density": {"method": "The volume that VASP's r²SCAN+rVV10 gave after the learned potential's quench.", "known_error": "It was about 4% under the measured density in 32 chalcogenide glasses and films.", "g_per_cm3": 5.11}, "thermal_conductivity": {"method": "Calculated by the harmonic theory of Allen and Feldman, in r²SCAN+rVV10 without spin, by our plane-wave PAW DFT code. That relaxed the cell's atoms again at its volume, to 0.003 eV/Å, and found its force constants by perturbation theory, at 300 eV and Γ. They were interpolated to 4×4×4 wavevectors. The long-ranged forces of the Born charges are left out in this cell, where the filled and empty levels at that k-point, which may be a defect's, lie within 0.5 eV, and the levels there are smeared by 0.05 eV. A mode's diffusivity sums its couplings to the others by the heat flux, and we gave that sum's delta function a Gaussian's standard deviation of 0.29 meV, which is four spacings of the lower half of the modes. The modes have Bose–Einstein statistics, and the structure is frozen at every temperature. Anharmonicity, the long free paths of sound waves, any electrons' heat and a film's interfaces are left out.", "known_error": "It usually reads low, and it failed its check on changes. For about 35 chalcogenide glasses and films at room temperature, it gave a median of about 0.75 of the measured value, and 0.6 to 1.15 for eight in ten. Most bulk selenides read about 0.7, as did Ge₂Sb₂Te₅, the best-measured film, while one laboratory's films and two Te-rich glasses mostly read high. It followed the changes among bulk Ge–Ga–Se glasses, but among like tellurides it did worse than assuming none. Other temperatures are unchecked, and many such glasses soften or crystallise below 600 K.", "at_300_k_w_per_m_k": 0.142, "along_x_y_and_z_at_300_k_w_per_m_k": [0.168, 0.124, 0.135], "by_temperature_w_per_m_k": {"100 K": 0.134, "150 K": 0.139, "200 K": 0.141, "250 K": 0.142, "300 K": 0.142, "400 K": 0.143, "500 K": 0.143, "600 K": 0.143}}, "notes_on_the_results": {"remarks": ["One melt gave no relaxation. The relaxation stalled."]}, "run_times": ["r²SCAN+rVV10 relaxation, perturbation theory and Allen–Feldman sums in our DFT code (100 atoms): 2,931 s on 16 vCPUs (AMD EPYC)."]}